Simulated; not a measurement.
{"formula": "InAs", "crystal": "InAs", "space_group": "F-43m", "property": "how much a point defect lowers the lattice thermal conductivity", "of": {"defect": "Fe on In's site", "site": "4a (0, 0, 0)", "charge": 0, "unpaired_electrons": 5, "guest's_distance_from_that_site_in_r²SCAN_Å": 0.0, "masses_amu": {"Fe": 55.8, "In": 114.8}, "1e20_per_cm3_as_percent_of_the_atoms": 0.29}, "series": ["Defects on In's site in InAs, at a charge of 0, as scatterers of heat", "Fe on In's site in InAs, at each charge, as a scatterer of heat", "Fe on In's site in different crystals, at a charge of 0, as a scatterer of heat"], "method": {"programs": "VASP 6.6.1 for the forces, phono3py 4.13 for three-phonon scattering and the Boltzmann equation, FourPhonon 1.3 for four-phonon scattering, and our own scripts for the sum over the three lowest branches, isotope scattering (by Tamura's formula), relaxations, force constants and T-matrix", "steps": ["The defect's spin and starting structure were taken from a separate search of ours in VASP, among several structures. By that search's energies in r²SCAN+rVV10, set against HSE06's band edges, this is its stable charge for Fermi levels from 0 to 0.43 eV above the valence-band top, in a gap of 0.43 eV.", "It was relaxed in r²SCAN in supercells of 64 and 216 sites, and from r²SCAN's structure in HSE06 and in PBEsol in 64, each at that method's own lattice constants, with its spin held. Since one k-point can distort a defect in the small supercell, r²SCAN relaxed it there with 4 symmetric ones, and the force that one alone then leaves was taken out of the other two methods' relaxations. Its distances and stretching constants are given for the large supercell in r²SCAN, and for the small one in the other two. ", "In each of those, force constants were calculated for the guest and its first neighbours, and for any far-moved or spin-bearing atoms and their neighbours, by moves of ±0.02 Å, with symmetry used for equivalent atoms. In r²SCAN's small supercell that was done for the nearest 17 atoms, out to about the second neighbours, and every method takes the outer ones' part from there. HSE06 and PBEsol take the change from the small supercell to the large one from r²SCAN. Further out, to about 12 Å, the change in the force constants comes from the defect's strain and the pure crystal's third-order constants.", "Each phonon's rate of scattering is the T-matrix's, which holds to all orders for one defect in an endless crystal (after Mingo and others, 2010). It's averaged over the defect's orientations, multiplied by the concentration, and added to the phonon's other rates. A rate that is given for a frequency is a weighted mean over the phonons within about 12% of it, each scaled to it as the fourth power (or within about 20% and as the square, for the pure crystal's). So near a sharp resonance it can be far from the rate at that very frequency. Mass and bonds interfere, so their separate parts don't add up to the whole. A resonance here is a frequency at which one scattering channel's phase shift rises through an odd multiple of π/2, where that channel scatters as strongly as it can. It may be sharp or very broad, and is counted only if the shift goes on by at least 0.1π before it falls back. The shifts are found with the crystal's spectrum smoothed over about 0.2% of its highest frequency, so a resonance that needs a sharper feature of that spectrum, such as a flat band's edge, isn't counted. In 200 tests on coarser grids of frequencies and wavevectors, 96% gave the same result within 3%. In the others the lowest resonance moved by up to 60%, or was found on only one grid.", "The pure crystal was relaxed in each method, at 0 K and with no thermal expansion. HSE06's was relaxed in r²SCAN with the hybrid's change in the forces and stress added, as found in a supercell of 64 atoms.", "Its harmonic force constants come from moving each atom by ±0.02 Å, in r²SCAN in a supercell of 216 atoms. HSE06's and PBEsol's are those, plus the method's own difference from r²SCAN in 64 atoms. Each supercell has one k-point, away from Γ, and a cutoff of 420 eV. The host's In has its d shell in the PAW core. The dipoles' long-range part has VASP's Born charges in PBEsol, and the electronic permittivity in HSE06 from our DFT code. It's multiplied by 1.01 in HSE06 and 0.86 in PBEsol, as fitted to their distant force constants.", "Its third- and fourth-order constants were fitted to the forces in small, randomly shaken supercells, in r²SCAN and in PBEsol. HSE06 has no fit of its own. It takes r²SCAN's, with the third order multiplied by 1.03, the ratio of the two methods' cubic forces in one shaken supercell.", "The conductivity is the lattice's alone, with three-phonon, four-phonon and natural isotope scattering, and is a mean over directions unless one is named. Relaxation times were summed over a mesh of 29,791 wavevectors, except in the three lowest branches, which our own script summed over 6,000 distinct ones that crowd towards Γ. There the three- and four-phonon rates are interpolated, with the three-phonon ones near Γ calculated on meshes two and four times as fine. For longer waves than were calculated, both are taken to fall as the square of the frequency. What the full solution of the Boltzmann equation adds to the relaxation times' result was taken from a mesh of 9,261 wavevectors, and the tunnelling between branches was added."], "known_error": "This method missed our pass mark against measurements at 300 K. For 11 impurities that give few free carriers, r²SCAN's added thermal resistivity is typically off by a factor of 1.6, either way, where the mark was 1.5. The worst three are off by 2.5 to 3, and the conductivity itself typically by 22%. Of 21 pairs of their samples that differ clearly, 15 are in the right order. A twelfth impurity gave no result. The change in the force constants is cut off beyond the nearest atoms, in every method alike. Against r²SCAN's own forces for a frozen sound wave, on ten dopants, that put the bonds' part of the scattering off by about 10% in the middle of the acoustic band, and by a typical factor of 1.5 (2.7 at worst) at the lowest frequencies tested, either way. Against published calculations of 12 defects, r²SCAN's added resistivity is within 40% for nine. For three shallow dopants it's about two to four times smaller than theirs, which we haven't explained."}, "results": {"r²SCAN": {"mean_conductivity_at_300_K_W_per_m_K": {"pure": 25.3, "1e17 per cm³": 25.3, "1e18 per cm³": 25.2, "1e19 per cm³": 24.5, "1e20 per cm³": 20.0, "1e21 per cm³": 10.7}, "defects_per_cm3_that_lower_it_by": {"a tenth": 3.7e+19, "half": 6e+20}, "with_1e20_defects_per_cm3": {"fall_at_300_K_percent": 21, "added_thermal_resistivity_at_300_K_m_K_per_kW": 11, "conductivity_at_300_K_with_part_of_the_scattering_W_per_m_K": {"the change of mass alone": 22.2, "the change of the bonds alone": 21.9}, "other_conductivities_W_per_m_K": {"at 200 K": {"pure": 42.9, "with_defects": 30.0}, "at 400 K": {"pure": 17.5, "with_defects": 14.8}, "at 600 K": {"pure": 10.3, "with_defects": 9.32}, "with boundaries that limit free paths to 20 nm, at 300 K": {"pure": 3.37, "with_defects": 2.94}, "with boundaries that limit free paths to 100 nm, at 300 K": {"pure": 7.73, "with_defects": 6.26}, "with boundaries that limit free paths to 1000 nm, at 300 K": {"pure": 16.4, "with_defects": 12.6}}, "below_which_half_of_the_heat_is_carried_by_relaxation_times_at_300_K": {"frequency_THz": {"pure": 1.1}, "free_path_nm": {"pure": 420}}, "mean_scattering_rates_of_phonons_at_300_K_per_ns": {"0.5 THz": {"by_the_defects": 0.049, "by_their_mass_alone": 0.016, "by_their_bonds_alone": 0.031, "in_the_pure_crystal": 2.8}, "1 THz": {"by_the_defects": 1.4, "by_their_mass_alone": 0.39, "by_their_bonds_alone": 0.89, "in_the_pure_crystal": 5.0}, "1.5 THz": {"by_the_defects": 15, "by_their_mass_alone": 5.2, "by_their_bonds_alone": 12, "in_the_pure_crystal": 29}, "2 THz": {"by_the_defects": 59, "by_their_mass_alone": 20, "by_their_bonds_alone": 33, "in_the_pure_crystal": 100}}}, "lowest_resonance": {"frequency_THz": 1.9}, "the_guest's_neighbours": [{"to": "4 As", "distance_Å": 2.46, "stretching_constant_eV_per_Å2": 4.4}], "In's_neighbours_in_the_pure_crystal": [{"to": "4 As", "distance_Å": 2.65, "stretching_constant_eV_per_Å2": 5.2}], "principal_stiffnesses_against_moving_that_atom_alone_eV_per_Å2": {"Fe": [7.7, 7.7, 7.7], "In in the pure crystal": [8.2, 8.2, 8.2]}}, "HSE06": {"mean_conductivity_at_300_K_W_per_m_K": {"pure": 28.4, "1e17 per cm³": 28.4, "1e18 per cm³": 28.3, "1e19 per cm³": 27.4, "1e20 per cm³": 22.0, "1e21 per cm³": 11.1}, "defects_per_cm3_that_lower_it_by": {"a tenth": 3.3e+19}, "with_1e20_defects_per_cm3": {"fall_at_300_K_percent": 23, "added_thermal_resistivity_at_300_K_m_K_per_kW": 10, "conductivity_at_300_K_with_part_of_the_scattering_W_per_m_K": {"the change of mass alone": 25.0, "the change of the bonds alone": 23.8}, "other_conductivities_W_per_m_K": {"at 200 K": {"pure": 47.7, "with_defects": 32.5}, "at 400 K": {"pure": 19.9, "with_defects": 16.4}, "at 600 K": {"pure": 11.9, "with_defects": 10.6}, "with boundaries that limit free paths to 20 nm, at 300 K": {"pure": 3.5, "with_defects": 3.05}, "with boundaries that limit free paths to 100 nm, at 300 K": {"pure": 8.21, "with_defects": 6.63}, "with boundaries that limit free paths to 1000 nm, at 300 K": {"pure": 18.0, "with_defects": 13.6}}, "below_which_half_of_the_heat_is_carried_by_relaxation_times_at_300_K": {"frequency_THz": {"pure": 1.1}, "free_path_nm": {"pure": 470}}, "mean_scattering_rates_of_phonons_at_300_K_per_ns": {"0.5 THz": {"by_their_mass_alone": 0.014, "in_the_pure_crystal": 2.5}, "1 THz": {"by_their_mass_alone": 0.32, "in_the_pure_crystal": 4.1}, "1.5 THz": {"by_the_defects": 11, "by_their_mass_alone": 3.7, "in_the_pure_crystal": 23}, "2 THz": {"by_the_defects": 55, "by_their_mass_alone": 22, "in_the_pure_crystal": 88}}}, "the_guest's_neighbours": [{"to": "4 As", "distance_Å": 2.49, "stretching_constant_eV_per_Å2": 4.3}], "In's_neighbours_in_the_pure_crystal": [{"to": "4 As", "distance_Å": 2.65, "stretching_constant_eV_per_Å2": 5.3}], "principal_stiffnesses_against_moving_that_atom_alone_eV_per_Å2": {"Fe": [7.5, 7.5, 7.8], "In in the pure crystal": [8.4, 8.4, 8.4]}}, "PBEsol": {"mean_conductivity_at_300_K_W_per_m_K": {"pure": 21.6, "1e17 per cm³": 21.5, "1e18 per cm³": 21.5, "1e19 per cm³": 20.7, "1e20 per cm³": 16.2, "1e21 per cm³": 8.59}, "defects_per_cm3_that_lower_it_by": {"a tenth": 2.8e+19, "half": 4.9e+20}, "with_1e20_defects_per_cm3": {"fall_at_300_K_percent": 25, "added_thermal_resistivity_at_300_K_m_K_per_kW": 15, "conductivity_at_300_K_with_part_of_the_scattering_W_per_m_K": {"the change of mass alone": 18.9, "the change of the bonds alone": 17.5}, "other_conductivities_W_per_m_K": {"at 200 K": {"pure": 37.1, "with_defects": 24.3}, "at 400 K": {"pure": 14.6, "with_defects": 11.9}, "at 600 K": {"pure": 8.51, "with_defects": 7.52}, "with boundaries that limit free paths to 20 nm, at 300 K": {"pure": 3.21, "with_defects": 2.71}, "with boundaries that limit free paths to 100 nm, at 300 K": {"pure": 7.06, "with_defects": 5.43}, "with boundaries that limit free paths to 1000 nm, at 300 K": {"pure": 14.2, "with_defects": 10.3}}, "below_which_half_of_the_heat_is_carried_by_relaxation_times_at_300_K": {"frequency_THz": {"pure": 1.0}, "free_path_nm": {"pure": 360}}, "mean_scattering_rates_of_phonons_at_300_K_per_ns": {"0.5 THz": {"by_the_defects": 0.093, "by_their_mass_alone": 0.02, "by_their_bonds_alone": 0.071, "in_the_pure_crystal": 3.2}, "1 THz": {"by_the_defects": 3.2, "by_their_mass_alone": 0.52, "by_their_bonds_alone": 2.5, "in_the_pure_crystal": 7.5}, "1.5 THz": {"by_the_defects": 37, "by_their_mass_alone": 9.7, "by_their_bonds_alone": 35, "in_the_pure_crystal": 40}, "2 THz": {"by_the_defects": 53, "by_their_mass_alone": 21, "by_their_bonds_alone": 22, "in_the_pure_crystal": 110}}}, "lowest_resonance": {"frequency_THz": 1.8}, "the_guest's_neighbours": [{"to": "4 As", "distance_Å": 2.41, "stretching_constant_eV_per_Å2": 4.7}], "In's_neighbours_in_the_pure_crystal": [{"to": "4 As", "distance_Å": 2.65, "stretching_constant_eV_per_Å2": 5.2}], "principal_stiffnesses_against_moving_that_atom_alone_eV_per_Å2": {"Fe": [8.2, 8.2, 8.2], "In in the pure crystal": [7.9, 7.9, 7.9]}}}, "structure": {"host": {"cell_in_Å": {"r²SCAN": {"a": 6.131}, "HSE06": {"a": 6.109}, "PBEsol": {"a": 6.123}}, "sites_in_r²SCAN": [["In", "4a", 0.0, 0.0, 0.0], ["As", "4c", 0.25, 0.25, 0.25]], "starting_structure": "a measured one from the Crystallography Open Database"}, "the_guest's_place_in_r²SCAN_as_fractions_of_the_cell": [0.0, 0.0, 0.0], "nearby_atoms_in_r²SCAN_in_Å_from_the_guest_with_x_along_a_and_y_in_the_plane_of_a_and_b": [["Fe", 0.0, 0.0, 0.0], ["As", -1.42, -1.42, 1.42], ["As", 1.42, 1.42, 1.43], ["As", -1.43, 1.42, -1.42], ["As", 1.42, -1.43, -1.42], ["In", 3.02, 3.02, 0.01], ["In", -3.03, -3.03, 0.01], ["In", -3.03, 0.01, -3.02], ["In", -0.01, 3.02, -3.02], ["In", 3.02, 0.01, 3.03], ["In", -0.01, -3.03, 3.03], ["In", 3.02, -3.03, -0.01], ["In", 0.01, -3.03, -3.02], ["In", 3.02, -0.01, -3.02], ["In", -3.03, 3.02, -0.01], ["In", -3.03, -0.01, 3.03], ["In", 0.01, 3.02, 3.03]]}, "notes": {"on all the methods": ["These values are for this defect alone, spread at random, with no clusters or precipitates. The higher concentrations may be far more than the crystal can dissolve.", "Scattering by the defect's spin, or by its hopping between equivalent distortions, is left out.", "Spin–orbit coupling is left out.", "In r²SCAN, the added resistivity at 1e20 per cm³ changes by 1.6% without the finest mesh of wavevectors, by relaxation times, and by 8.6% if the second neighbours' own force constants come from the strain alone.", "The pure crystal's band gap closes, or nearly so, at Γ in r²SCAN and PBEsol. The supercells' k-points avoid Γ, and have a gap.", "The pure crystal's own force constants and scattering rates were calculated once beforehand, in 125 core-hours, which the runs below leave out."], "on HSE06": ["Left free, it lost some of the symmetry of r²SCAN's structure in the small supercell, but gained under 1 meV by that. The single k-point lacks that symmetry too and is the likely cause, so it was relaxed again with the symmetry held, and that is the structure used. "], "on PBEsol": ["Left free, it lost some of the symmetry of r²SCAN's structure in the small supercell, but gained only 1 meV by that. The single k-point lacks that symmetry too and is the likely cause, so it was relaxed again with the symmetry held, and that is the structure used."]}, "run_times": ["r²SCAN relaxation in VASP, 3 runs (64 to 216 atoms): 784 to 2,968 s each on 32 vCPUs (AMD EPYC).", "r²SCAN relaxation in VASP (64 atoms): 225 s on 16 vCPUs (AMD EPYC).", "r²SCAN force constants in VASP (64 atoms): 2,361 s on 16 vCPUs (AMD EPYC).", "the change in the force constants, and the supercell's stability, 4 runs: 1 to 3 s each on 4 vCPUs (AMD EPYC, Intel Xeon).", "r²SCAN force constants in VASP, 2 runs (216 atoms): 9,207 to 9,954 s each on 32 vCPUs (AMD EPYC).", "the T-matrix, and the Boltzmann equation in phono3py, 3 runs: 373 to 431 s each on 16 vCPUs (AMD EPYC).", "the scattering's phase shifts, for any resonances, 3 runs: 83 to 92 s each on 16 vCPUs (Intel Xeon).", "HSE06 relaxation in VASP, 2 runs (64 atoms): 659 to 893 s each on 32 vCPUs (AMD EPYC).", "HSE06 single point, with the orbitals' phases, in VASP (64 atoms): 282 s on 32 vCPUs (AMD EPYC).", "HSE06 force constants in VASP, 2 runs (64 atoms): 1,638 to 3,775 s each on 32 vCPUs (AMD EPYC).", "PBEsol relaxation in VASP, 3 runs (64 atoms): 304 to 854 s each on 16 vCPUs (AMD EPYC, Intel Xeon).", "PBEsol force constants in VASP (64 atoms): 703 s on 16 vCPUs (AMD EPYC)."]}